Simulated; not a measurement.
{"material": "PtTe₂ on HfSSe", "family": "stacked monolayers of transition-metal dichalcogenides", "design": {"first": "HfSSe", "second": "PtTe2"}, "what": "The band offsets of one monolayer on another. The barrier for an electron is the second sheet's conduction edge less the first's, and for a hole the first's valence edge less the second's. Where a sheet's two faces are of different elements, the one named last faces the other sheet. A polar sheet's free structure may be given either way up. No sheet's stability was tested. Structures are Cartesian, in Å.", "method": "Each free sheet is relaxed in r²SCAN+rVV10 within its structure type, after a rough relaxation in PBEsol. Its band edges against the vacuum are HSE06's, with r²SCAN's shift by spin–orbit coupling. A slightly strained common cell, relaxed in r²SCAN+rVV10, adds the dipole that joining makes. It stands for a twisted or incommensurate stack, on which the spacing and binding depend. The sheets' mixing of states and screening of each other are left out, as are excitons, and an alloy is one ordered cell. All is in VASP, without spin polarisation.", "check_against_measurements": {"summary": "Five measured barriers for electrons, all between dichalcogenides of Mo, W or Pt, were missed by 0.07 eV on average, and the difference between two that share a sheet by 0.13 eV, against 0.29 for predicting no change. Three are differences of excitons' energies that neglect their binding, so are probably too small (Baranowski 2017, Catanzaro 2023, Zhao 2024), one is converted from a valence offset (Li 2021, with Goryca 2019's gaps), and the only one from tunnelling spectra was missed by 0.26 eV (Zhang 2025). No polar sheet, no sheet of Zr, Hf or Pd, and no gap or binding energy was checked.", "properties": {"barrier for electrons": {"bar": "missed, with only five measured junctions and four independent changes, where it asks for six of each (their error in a change was 0.13 eV, against 0.29 for predicting none)", "least_change_taken_as_resolved": "0.3 eV"}}, "failed": {"barrier for holes": "an error in a change of 1.12 eV, against a bar of 0.35 and 1.07 for predicting no change, mostly through three doubtful measurements among nine"}}, "caution": "Some of these results are doubtful; see the notes after them.", "first": {"name": "HfSSe", "formula": "HfSeS", "structure_type": "octahedra, like CdI₂", "edges_against_the_facing_vacuum_eV": {"r2SCAN": {"valence": -6.143, "conduction": -4.984}, "HSE06": {"valence": -6.394, "conduction": -4.838}, "HSE06_with_spin_orbit_shift": {"valence": -6.246, "conduction": -4.835}}, "edges_in_this_cell's_zone": ["Γ", "M"], "gap_eV": 1.411, "least_direct_gap_eV": 2.289, "vacuum_rise_from_far_to_facing_side_eV": 0.069, "before_relaxing": {"symbols": ["S", "Hf", "Se"], "cell": [[3.6465, 0.0, 0.0], [-1.82325, 3.157962, 0.0], [0.0, 0.0, 17.129279]], "positions": [[-0.0, 2.105308, 7.0], [0.0, 0.0, 8.438812], [1.82325, 1.052654, 10.129279]]}, "relaxed": {"symbols": ["S", "Hf", "Se"], "cell": [[3.689182, 0.0, 0.0], [-1.844591, 3.194925, 0.0], [0.0, 0.0, 16.992775]], "positions": [[-0.0, 2.12995, 7.0], [-0.0, 0.0, 8.385896], [1.844591, 1.064975, 9.992775]]}}, "second": {"name": "PtTe2", "formula": "PtTe2", "structure_type": "octahedra, like CdI₂", "edges_against_the_facing_vacuum_eV": {"r2SCAN": {"valence": -4.886, "conduction": -4.085}, "HSE06": {"valence": -4.987, "conduction": -3.945}, "HSE06_with_spin_orbit_shift": {"valence": -4.587, "conduction": -3.94}}, "edges_in_this_cell's_zone": ["Γ", "0.79 Å⁻¹ from Γ"], "gap_eV": 0.646, "least_direct_gap_eV": 1.376, "vacuum_rise_from_far_to_facing_side_eV": 0.0, "before_relaxing": {"symbols": ["Te", "Pt", "Te"], "cell": [[3.9182, 0.0, 0.0], [-1.9591, 3.393261, 0.0], [0.0, 0.0, 17.092035]], "positions": [[0.0, 2.262174, 7.0], [0.0, 0.0, 8.546017], [1.9591, 1.131087, 10.092035]]}, "relaxed": {"symbols": ["Te", "Pt", "Te"], "cell": [[3.96068, 0.0, 0.0], [-1.98034, 3.43005, 0.0], [0.0, 0.0, 16.809308]], "positions": [[-0.0, 2.2867, 7.0], [-0.0, 0.0, 8.404654], [1.98034, 1.14335, 9.809308]]}}, "alignment": "type II or III, which this method doesn't settle. In the free sheets the conduction edge of HfSSe is 0.25 eV below the valence edge of PtTe₂, and with the dipole it is 0.01 eV above", "barriers_from_first_into_second_eV": {"electron": 0.631, "hole": -1.396}, "stack": {"principal_strains": [[0.0159, 0.0159], [-0.0151, -0.0151]], "spacing_A": 3.584, "rigid_binding_meV_per_A2": 14.45, "rise_of_second_sheet_by_the_dipole_eV": -0.263, "before_relaxing": {"symbols": ["S", "Hf", "Se", "S", "Hf", "Se", "S", "Hf", "Se", "S", "Hf", "Se", "S", "Hf", "Se", "S", "Hf", "Se", "S", "Hf", "Se", "S", "Hf", "Se", "S", "Hf", "Se", "S", "Hf", "Se", "S", "Hf", "Se", "S", "Hf", "Se", "S", "Hf", "Se", "Te", "Pt", "Te", "Te", "Pt", "Te", "Te", "Pt", "Te", "Te", "Pt", "Te", "Te", "Pt", "Te", "Te", "Pt", "Te", "Te", "Pt", "Te", "Te", "Pt", "Te", "Te", "Pt", "Te", "Te", "Pt", "Te", "Te", "Pt", "Te", "Te", "Pt", "Te"], "cell": [[13.512488, 0.0, 0.0], [6.756245, 11.702158, 0.0], [0.0, 0.0, 23.231083]], "positions": [[11.953356, 9.301716, 7.0], [10.394223, 10.801992, 8.385896], [9.874511, 8.701605, 9.992775], [15.591333, 8.40155, 7.0], [14.0322, 9.901826, 8.385896], [13.512489, 7.801439, 9.992775], [5.716823, 7.501383, 7.0], [17.670177, 9.00166, 8.385896], [17.150466, 6.901273, 9.992775], [9.3548, 6.601217, 7.0], [7.795667, 8.101494, 8.385896], [7.275956, 6.001107, 9.992775], [12.992777, 5.701051, 7.0], [11.433644, 7.201328, 8.385896], [10.913933, 5.100941, 9.992775], [3.118267, 4.800885, 7.0], [15.071622, 6.301162, 8.385896], [14.551911, 4.200775, 9.992775], [6.756244, 3.900719, 7.0], [5.197111, 5.400996, 8.385896], [4.6774, 3.300609, 9.992775], [10.394222, 3.000553, 7.0], [8.835089, 4.50083, 8.385896], [8.315377, 2.400443, 9.992775], [14.032199, 2.100387, 7.0], [12.473066, 3.600664, 8.385896], [11.953355, 1.500277, 9.992775], [4.157689, 1.200221, 7.0], [2.598556, 2.700498, 8.385896], [2.078844, 0.600111, 9.992775], [7.795666, 0.300055, 7.0], [6.236533, 1.800332, 8.385896], [12.473067, 11.402103, 9.992775], [18.189889, 11.102048, 7.0], [9.87451, 0.900166, 8.385896], [16.111044, 10.501937, 9.992775], [8.315378, 10.201882, 7.0], [0.0, 0.0, 8.385896], [6.236534, 9.601771, 9.992775], [16.07457, 7.971439, 16.231083], [17.200611, 9.921799, 14.826429], [14.94853, 9.921799, 13.421775], [12.696448, 6.021079, 16.231083], [13.822489, 7.971439, 14.826429], [11.570407, 7.971439, 13.421775], [12.696447, 2.12036, 16.231083], [13.822488, 4.070719, 14.826429], [11.570407, 4.070719, 13.421775], [9.318326, 7.971439, 16.231083], [10.444367, 9.921799, 14.826429], [8.192286, 9.921799, 13.421775], [9.318326, 4.070719, 16.231083], [10.444367, 6.021079, 14.826429], [8.192285, 6.021079, 13.421775], [9.318325, 0.17, 16.231083], [10.444366, 2.12036, 14.826429], [8.192285, 2.12036, 13.421775], [5.940204, 6.021079, 16.231083], [7.066245, 7.971439, 14.826429], [4.814164, 7.971439, 13.421775], [5.940204, 2.12036, 16.231083], [7.066244, 4.070719, 14.826429], [4.814163, 4.070719, 13.421775], [12.696448, 9.921799, 16.231083], [7.066244, 0.17, 14.826429], [4.814163, 0.17, 13.421775], [2.562082, 4.070719, 16.231083], [3.688123, 6.021079, 14.826429], [14.948529, 6.021079, 13.421775], [2.562081, 0.17, 16.231083], [3.688122, 2.12036, 14.826429], [1.436041, 2.12036, 13.421775], [5.940204, 9.921799, 16.231083], [0.31, 0.17, 14.826429], [11.570407, 0.17, 13.421775]]}, "relaxed": {"symbols": ["S", "Hf", "Se", "S", "Hf", "Se", "S", "Hf", "Se", "S", "Hf", "Se", "S", "Hf", "Se", "S", "Hf", "Se", "S", "Hf", "Se", "S", "Hf", "Se", "S", "Hf", "Se", "S", "Hf", "Se", "S", "Hf", "Se", "S", "Hf", "Se", "S", "Hf", "Se", "Te", "Pt", "Te", "Te", "Pt", "Te", "Te", "Pt", "Te", "Te", "Pt", "Te", "Te", "Pt", "Te", "Te", "Pt", "Te", "Te", "Pt", "Te", "Te", "Pt", "Te", "Te", "Pt", "Te", "Te", "Pt", "Te", "Te", "Pt", "Te", "Te", "Pt", "Te"], "cell": [[13.512488, 0.0, 0.0], [6.756245, 11.702158, 0.0], [0.0, 0.0, 23.405586]], "positions": [[11.953829, 9.300123, 7.001967], [10.393732, 10.802984, 8.360807], [9.873854, 8.702429, 9.950293], [15.591596, 8.401208, 7.002413], [14.031592, 9.90165, 8.359033], [13.514167, 7.801902, 9.951796], [5.716514, 7.501868, 7.002045], [17.671106, 9.001301, 8.360757], [17.148421, 6.898156, 9.949201], [9.354058, 6.602988, 7.002049], [7.796637, 8.101918, 8.361495], [7.270739, 6.001177, 9.939079], [12.993378, 5.702111, 7.002595], [11.434005, 7.201481, 8.35983], [10.910443, 5.106259, 9.944294], [3.116619, 4.800592, 7.002565], [15.071872, 6.301523, 8.359573], [14.550117, 4.199651, 9.950305], [6.754292, 3.90137, 7.0], [5.198044, 5.401181, 8.358558], [4.675821, 3.295278, 9.936744], [10.395041, 3.001824, 7.001432], [8.835317, 4.500762, 8.357828], [8.316507, 2.402536, 9.929642], [14.032667, 2.100611, 7.001651], [12.472791, 3.599832, 8.359539], [11.954909, 1.505162, 9.947216], [4.157203, 1.198809, 7.001485], [2.598059, 2.700896, 8.360203], [2.080628, 0.597081, 9.950531], [7.797241, 0.298702, 7.001415], [6.236301, 1.801058, 8.357501], [12.479123, 11.399607, 9.941074], [18.191483, 11.102223, 7.001297], [9.874392, 0.899034, 8.359118], [16.116317, 10.503509, 9.944918], [8.315619, 10.201497, 7.00153], [-4.6e-05, -0.000411, 8.361889], [6.235694, 9.602285, 9.952661], [16.073366, 7.971154, 16.404503], [17.200022, 9.921604, 14.965031], [14.943229, 9.916907, 13.528425], [12.697329, 6.020771, 16.405586], [13.821214, 7.970183, 14.966663], [11.572679, 7.970552, 13.524557], [12.697845, 2.120177, 16.402178], [13.823592, 4.071411, 14.966006], [11.574414, 4.066871, 13.529429], [9.319462, 7.970502, 16.402051], [10.443316, 9.921108, 14.964483], [8.193491, 9.922306, 13.522616], [9.320354, 4.071092, 16.402929], [10.446565, 6.020854, 14.965087], [8.199697, 6.021565, 13.533325], [9.317265, 0.168668, 16.402952], [10.445455, 2.118714, 14.967207], [8.191077, 2.117315, 13.541133], [5.939256, 6.0225, 16.402873], [7.065897, 7.972268, 14.964208], [4.815202, 7.972416, 13.525323], [5.939575, 2.120067, 16.402422], [7.066716, 4.072149, 14.968772], [4.81387, 4.077241, 13.535711], [12.6959, 9.920383, 16.403799], [7.064695, 0.168194, 14.966092], [4.808263, 0.172788, 13.531782], [2.56197, 4.073063, 16.403957], [3.687412, 6.023396, 14.965135], [14.947821, 6.023303, 13.523798], [2.561255, 0.170035, 16.401561], [3.686264, 2.120947, 14.96635], [1.433694, 2.124447, 13.524854], [5.940167, 9.922184, 16.400948], [0.310366, 0.169459, 14.961583], [11.568152, 0.164616, 13.526603]]}}, "notes_on_the_results": {"warnings": ["Whatever its alignment is said to be, the junction has next to no gap, by HSE06's or r²SCAN's edges or at the k-points of the strained stack. Electrons can then cross between the sheets, which the stack's coarse k-mesh counts badly, so the dipole, the barriers and the type of alignment are unreliable."]}, "run_times": ["r²SCAN+rVV10 relaxation of a free sheet in VASP, on 9×9 k-points (3 atoms): 1,118 s on 16 vCPUs (AMD EPYC).", "r²SCAN and HSE06 bands of a free sheet in VASP, on 12×12 k-points, 2 runs (3 atoms): 145 to 158 s each on 16 vCPUs (Intel Xeon).", "r²SCAN bands of a free sheet with spin–orbit coupling in VASP, on 24×24 k-points, 2 runs (3 atoms): 163 to 318 s each on 16 vCPUs (Intel Xeon).", "r²SCAN+rVV10 relaxation of a free sheet in VASP, on 8×8 k-points (3 atoms): 242 s on 16 vCPUs (AMD EPYC).", "r²SCAN+rVV10 search for the stack's spacing in VASP, on 2×2 k-points (75 atoms): 1,204 s on 60 vCPUs (Intel Xeon).", "r²SCAN+rVV10 relaxation of the stack in VASP, on 2×2 k-points (75 atoms): 1,843 s on 60 vCPUs (AMD EPYC).", "r²SCAN+rVV10 energy and dipole of the stack in VASP, on 2×2 k-points (75 atoms): 1,493 s on 60 vCPUs (Intel Xeon).", "r²SCAN+rVV10 energy and dipole of the stack's lower sheet in VASP, on 2×2 k-points (39 atoms): 643 s on 60 vCPUs (AMD EPYC).", "r²SCAN+rVV10 energy and dipole of the stack's upper sheet in VASP, on 2×2 k-points (36 atoms): 947 s on 60 vCPUs (Intel Xeon)."]}